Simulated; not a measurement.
{"series": "HI* → H* + I* on Al₃Ti(110)", "what_changes": "the layer that covers the face", "about": "These values are gathered from the members' own records, and the series may have further members that aren't given here. A pair of members is compared in the methods that have both. The methods disagree on it if two put it in opposite orders, each by more than any stated margin, and it's otherwise too close to tell if one is within that margin. Signs are counted likewise. A percentage is null where the mean size is within the margin. Agreement between methods doesn't show that they're right.", "quantities": [{"quantity": "the top above the free molecule, in eV", "methods_and_checks": ["Plane-wave PAW DFT. rev-vdW-DF2 made the structures and vibrations, from starts that learned potentials proposed, and r²SCAN+rVV10, optB88-vdW and RPBE are single points on those structures. optB88-vdW is close kin to rev-vdW-DF2, so their agreement shows little. RPBE has no dispersion, so it binds large fragments too weakly, to the slab and to each other. A star marks what is adsorbed. Energies are electronic, with no zero-point energy unless they say so. PET-MAD ran with D3 dispersion. A covered cell keeps its whole layer, and no barrier to getting through that is counted. Against 15 barriers of small molecules on Ru, Rh, Ir and NiAl, derived from measurements (three are those of functionals that match molecular beams, one of them RPBE), the mean absolute error was 0.41 eV (46% of the mean size) in rev-vdW-DF2, 0.50 (55%) in r²SCAN+rVV10, 0.35 (39%) in optB88-vdW and 0.16 (18%) in RPBE. On average rev-vdW-DF2 put the 7 from the gas 0.56 eV (77%) too low, the 5 splittings on the surface 0.29 eV (31%) too low and the 3 recombinations 0.28 eV (22%) too high. In rev-vdW-DF2, 29 differences between them of over 0.2 eV (0.87 on average) were 58% off, and 86% had the right sign. So rev-vdW-DF2 missed our pass mark (0.2 eV and 25%, with differences under 50% off and 85% right in sign). RPBE met it. Trends between faces are barely tested. No measured case had a halogen, a precursor or a large ligand, or was on Mo or a silicide. That check is of clean faces. Among spectators only two values were checked, water's binding among O on Ru and CO's barrier to burning among O on Rh (with 0.44 of a layer, against the measured 0.5), and the mean absolute error was 0.18 eV (20% of the mean size) in rev-vdW-DF2, 0.33 (37%) in r²SCAN+rVV10, 0.18 (21%) in optB88-vdW and 0.27 (30%) in RPBE. These are too few for a pass."], "members": [{"member": "none", "rev-vdW-DF2": -0.32, "r²SCAN+rVV10": -0.29, "optB88-vdW": -0.35, "RPBE": 0.05}, {"member": "I*, 9 in the cell, or 6.4 a nm²", "note": "Its own record lists doubts. ", "rev-vdW-DF2": 0.36, "r²SCAN+rVV10": 0.42, "optB88-vdW": 0.41, "RPBE": 1.24}], "agreement": {"margin": 0.05, "all methods but RPBE": {"on_each_member's_sign": {"agree": 2, "disagree": 0}, "on_each_pair's_order": {"agree": 1, "disagree": 0}}, "all methods": {"on_each_member's_sign": {"agree": 1, "disagree": 0, "too_close_to_tell": 1}, "on_each_pair's_order": {"agree": 1, "disagree": 0}}, "r²SCAN+rVV10 against rev-vdW-DF2": {"on_each_member's_sign": {"agree": 2, "disagree": 0}, "on_each_pair's_order": {"agree": 1, "disagree": 0}, "mean_difference": 0.045, "mean_absolute_difference_as_percent_of_the_mean_size": 13.2, "mean_absolute_difference_in_changes_between_members_as_percent_of_their_mean_size": 4.4}, "optB88-vdW against rev-vdW-DF2": {"on_each_member's_sign": {"agree": 2, "disagree": 0}, "on_each_pair's_order": {"agree": 1, "disagree": 0}, "mean_difference": 0.01, "mean_absolute_difference_as_percent_of_the_mean_size": 11.8, "mean_absolute_difference_in_changes_between_members_as_percent_of_their_mean_size": 11.8}, "RPBE against rev-vdW-DF2": {"on_each_member's_sign": {"agree": 1, "disagree": 0, "too_close_to_tell": 1}, "on_each_pair's_order": {"agree": 1, "disagree": 0}, "mean_difference": 0.625, "mean_absolute_difference_as_percent_of_the_mean_size": 183.8, "mean_absolute_difference_in_changes_between_members_as_percent_of_their_mean_size": 75.0}}}]}